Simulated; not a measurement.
{"title": "H* + H* → H₂(g), at an adatom and the nearest rest atom (N–H and In–H) on H-covered InN(0001)-2×2 with N adatoms", "sort": "recombinative desorption", "process": "epitaxy on InN from the vapour, or its doping, pretreatment or contamination", "equation": "H* + H* → H₂(g)", "surface": "H-covered InN(0001)-2×2 with N adatoms: the face that ends in In, with one adatom over a hollow and one rest atom in each 2×2 unit. Each dangling bond bears H. The site is an adatom and the nearest rest atom (N and In), which each bear H. In the equation, * marks a group on the surface.", "series": [{"series": "recombinative desorption, as the crystal changes (reaction: H* + H* → H₂(g); face: (0001)-2×2 with N adatoms; cover of the other sites: H; site: an adatom and the nearest rest atom)", "what_changes": "the crystal", "here": "InN, at an adatom and the nearest rest atom (N–H and In–H)"}, {"series": "recombinative desorption, as the face changes (reaction: H* + H* → H₂(g); crystal: InN; cover of the other sites: H)", "what_changes": "the face", "here": "(0001)-2×2 with N adatoms, at an adatom and the nearest rest atom (N–H and In–H)"}, {"series": "recombinative desorption, as the reaction changes (crystal: InN; face: (0001)-2×2 with N adatoms; cover of the other sites: H; site: an adatom and the nearest rest atom)", "what_changes": "the reaction", "here": "H* + H* → H₂(g), at an adatom and the nearest rest atom (N–H and In–H)"}], "method": {"slab": "The slab has 8 atomic layers, and was built at the bulk's r²SCAN+rVV10 lattice constants. Its lowest two layers are held, as is the underside's ending of H on three dangling bonds in four and BF₃ on the fourth. The top's reconstruction and cover were chosen, and weren't tested against others. For this record DFT relaxed all but the 45 held atoms of the slab's 126 (In₄₈B₃N₅₁H₁₅F₉), in a periodic cell of 12.25 by 12.25 Å at 120° (1.30 nm²) that is 27.5 Å high.", "dft": "Plane-wave PAW DFT in our DFT code, with a cutoff of 570 eV (around which the plane waves fade out), a 2×2 mesh of k-points shifted from Γ by 0.5 and 0.5 of a step, Gaussian smearing of 0.02 eV and a dipole correction. Each gas is one molecule in a box, at the same cutoff. Structures were converged on r²SCAN+rVV10's own forces, to 0.03 eV/Å unless a doubt says otherwise, by our optimiser, in which a learned potential only chooses the next point. Each energy is then a single point with a search for lower electronic states, magnetic ones included. The values in HSE06-D3(BJ), rev-vdW-DF2 and RPBE are such single points on r²SCAN+rVV10's structures, and not those methods' own minima or saddles. RPBE has no dispersion term, so can put a state that dispersion binds, as it does a large adsorbed molecule, far too high.", "search": "Paths were searched with the potential PET-MAD (PET-MAD-S 1.6, learned from r²SCAN without spin), with D3(BJ) added. From 1 choice of reacting atoms it relaxed 95 poses with the bonds half made, tried to climb from 1 of them to saddles, and drove the bonds from 10 other starts, and found 11 paths, repeats included. One of the lowest paths was then tried in DFT. Each saddle has a negative curvature in DFT, and was followed down on both sides. A lower path, or another reaction altogether, may exist.", "zero_point_terms": "They are harmonic, from the vibrations of 10 atoms at and around the reacting bonds, with all the others held. Each is for r²SCAN+rVV10's own states, and needn't suit a method whose value is between others.", "warnings": "The optimiser's points go through the program's interface for dynamics, which can warn of a trajectory's energy whenever the search jumps to an unrelated structure. A real change of electronic state at a given structure shows against its single point, and is then listed as a doubt."}, "known_errors": ["This sort of step missed our check against measurements. Against 6 measured barriers to the desorption of H₂ from Si, Ge and diamond, and of HCl and HBr from Ge, with zero-point terms added and the lowest of our mechanisms for each, r²SCAN+rVV10 was off by 0.33 eV on average (15% of their mean size), and too high in 4. On the same structures the error was 0.34 eV (15%) in HSE06-D3(BJ), 0.43 eV (19%) in rev-vdW-DF2, 0.49 eV (21%) in RPBE. Of 8 differences over 0.3 eV between those cases, r²SCAN+rVV10 had the right sign in 8, and was off by 0.63 eV (39%) on average. Most of the references rest on desorption peaks with an assumed prefactor, and are uncertain by about 15%. The largest misses, on diamond, are each for one mechanism. ", "In 94 random steps of this kind, a second search with two to four times the tries found a path more than 0.1 eV lower, or one with no barrier, in 6, where barriers averaged 1.0 eV. Six slower ones hadn't ended, and neither search can find a mechanism that wasn't among its routes.", "On our structures, mostly of non-metals, VASP's single points repeated 133 of r²SCAN+rVV10's barriers to 0.008 eV on average (1% of their mean size), and 159 reaction energies to 0.012 eV (1%). A finer k-mesh moved such values by under 0.01 eV on average (under 1%), and by 0.17 eV at most.", "Energies are electronic ones, extrapolated to no smearing, with no zero-point, thermal or entropy terms and no spin–orbit coupling. They hold for this slab and coverage, and the slab's size wasn't varied for this case."], "doubts": ["Some of these results are doubtful; see the notes after them."], "reacting_bonds": {"site_and_mechanism": "the two groups join and leave", "bonds_to_form": ["H125–H126"], "bonds_to_break": ["N119–H125", "In3–H126"]}, "outcome": "One saddle was found on the path.", "values": [{"quantity": "barrier", "definition": "The energy of the saddle less that of the surface before the step.", "eV": {"r²SCAN+rVV10": 2.79, "HSE06-D3(BJ)": 2.96, "rev-vdW-DF2": 2.53, "RPBE": 2.54}, "agreement": "The slab's 3 methods with dispersion span 0.43 eV, or 15% of r²SCAN+rVV10's value.", "zero_point_term_to_add_eV": {"r²SCAN+rVV10": -0.16}}, {"quantity": "reverse barrier", "definition": "The energy of the saddle less that of the path's end.", "eV": {"r²SCAN+rVV10": 0.25, "HSE06-D3(BJ)": 0.25, "rev-vdW-DF2": 0.3, "RPBE": 0.38}, "agreement": "The slab's 3 methods with dispersion span 0.05 eV, or 20% of r²SCAN+rVV10's value.", "zero_point_term_to_add_eV": {"r²SCAN+rVV10": -0.05}}, {"quantity": "reaction energy", "definition": "The energy of the products apart less that of the surface before the step. It's negative where the step releases energy. The surface after is the lowest of 2 relaxed forms.", "eV": {"r²SCAN+rVV10": 2.67, "HSE06-D3(BJ)": 2.88, "rev-vdW-DF2": 2.34, "RPBE": 2.15}, "agreement": "The slab's 3 methods with dispersion agree on the sign, and span 0.54 eV, or 20% of r²SCAN+rVV10's value. RPBE, without dispersion, has the same sign as r²SCAN+rVV10.", "zero_point_term_to_add_eV": {"r²SCAN+rVV10": -0.19}}, {"quantity": "reaction energy before anything leaves", "definition": "The energy of the path's end less that of the surface before the step.", "eV": {"r²SCAN+rVV10": 2.54, "HSE06-D3(BJ)": 2.72, "rev-vdW-DF2": 2.24, "RPBE": 2.16}, "agreement": "The slab's 3 methods with dispersion agree on the sign, and span 0.48 eV, or 19% of r²SCAN+rVV10's value. RPBE, without dispersion, has the same sign as r²SCAN+rVV10.", "zero_point_term_to_add_eV": {"r²SCAN+rVV10": -0.11}}, {"quantity": "desorption energy of what leaves", "definition": "The energy of the products apart less that of the path's end. It includes the surface's relaxation afterwards, and no barrier to it was searched for.", "eV": {"r²SCAN+rVV10": 0.14, "HSE06-D3(BJ)": 0.17, "rev-vdW-DF2": 0.1, "RPBE": -0.01}, "agreement": "The slab's 3 methods with dispersion agree on the sign, and span 0.07 eV, or 50% of r²SCAN+rVV10's value.", "zero_point_term_to_add_eV": {"r²SCAN+rVV10": -0.08}}], "rate_constants": {"about": "log₁₀ of rates in s⁻¹ over one saddle at one site, by harmonic transition-state theory. Each takes its method's energies, and r²SCAN+rVV10's quantum vibrations of the atoms that the zero-point terms cover, with those under 50 cm⁻¹ raised to that. The spread is that of the methods with dispersion. It isn't the whole error, since tunnelling, other paths, anharmonic motion and the other atoms' entropy are left out. None is given where a barrier is too low for the theory, or from a molecule that the method binds by under 3kT. They haven't been checked against measurements, and aren't rates of growth or etching.", "tables": [{"of": "From the surface before the step over the saddle.", "rates": [{"celsius": 400, "log10_per_second": {"r²SCAN+rVV10": -6.5, "HSE06-D3(BJ)": -7.8, "rev-vdW-DF2": -4.6, "RPBE": -4.7}, "spread_in_decades": 3.2}, {"celsius": 550, "log10_per_second": {"r²SCAN+rVV10": -2.8, "HSE06-D3(BJ)": -3.9, "rev-vdW-DF2": -1.3, "RPBE": -1.3}, "spread_in_decades": 2.6}, {"celsius": 700, "log10_per_second": {"r²SCAN+rVV10": -0.3, "HSE06-D3(BJ)": -1.2, "rev-vdW-DF2": 1.0, "RPBE": 1.0}, "spread_in_decades": 2.2}]}]}, "states": {"about": "All of these are r²SCAN+rVV10's, unless a key names another method. An atom's number is its place in the cell, and a bonded neighbour is any atom within about 1.3 times the sum of the covalent radii, which at a saddle can be a mere contact. Energies count from the surface before the step, with any arriving gas far away. An imaginary wavenumber is from DFT's curvature along a direction that the optimiser's model gave, so its size is a lower limit. Stiff vibrations are the harmonic ones above 1300 cm⁻¹, of the atoms around the reacting bonds alone. A slab's gap and edges are those of the whole thin slab at its k-points, surface states and underside included, so they aren't the material's own. Those points omit Γ, so they can overstate even the slab's gap, and serve only to compare states. Where a molecule has no bound empty level, its LUMO is a state of its box. The dipole is the whole cell's, and is positive where its positive end is on top.", "in_order": [{"state": "the surface before the step", "is": "a minimum", "energy_eV": 0.0, "lengths_Å": {"H125–H126": 4.13, "N119–H125": 1.02, "In3–H126": 1.76}, "stiff_vibrations_per_cm": [1664, 3475], "bonded_neighbours_Å": {"In3": "H126 1.76, N17 2.15, N15 2.15, N13 2.15", "N119": "H125 1.02, In10 2.25, In7 2.26, In6 2.26", "H125": "N119 1.02", "H126": "In3 1.76"}, "bader_charges_e": {"In3": 1.41, "N119": -1.35, "H125": 0.35, "H126": -0.4}, "gap_eV": {"r²SCAN+rVV10": 1.17, "HSE06-D3(BJ)": 1.77}, "band_edges_from_the_vacuum_eV": {"r²SCAN+rVV10": {"highest_filled": -5.23, "lowest_empty": -4.07}, "HSE06-D3(BJ)": {"highest_filled": -5.61, "lowest_empty": -3.84}}, "dipole_e_Å": 1.78}, {"state": "the path's start", "is": "a minimum", "energy_eV": 0.0, "lengths_Å": {"H125–H126": 4.13, "N119–H125": 1.02, "In3–H126": 1.76}}, {"state": "the saddle", "is": "a saddle", "energy_eV": 2.79, "lengths_Å": {"H125–H126": 0.91, "N119–H125": 1.5, "In3–H126": 2.71}, "angles_deg": {"N119–H125–H126": 158, "In3–H126–H125": 123}, "imaginary_wavenumber_per_cm": 791, "stiff_vibrations_per_cm": [1902], "bonded_neighbours_Å": {"In3": "N17 2.07, N13 2.10, N15 2.10", "N119": "In6 2.20, In7 2.20, In10 2.30", "H125": "H126 0.91", "H126": "H125 0.91"}, "bader_charges_e": {"In3": 1.43, "N119": -1.28, "H125": 0.21, "H126": -0.32}, "gap_eV": {"r²SCAN+rVV10": 0.59, "HSE06-D3(BJ)": 1.06}, "dipole_e_Å": 1.58}, {"state": "the path's end", "is": "a minimum", "energy_eV": 2.54, "lengths_Å": {"H125–H126": 0.75, "N119–H125": 2.54, "In3–H126": 3.22}, "stiff_vibrations_per_cm": [4200], "bonded_neighbours_Å": {"In3": "N17 2.06, N13 2.07, N15 2.07", "N119": "In7 2.20, In6 2.20, In10 2.22", "H125": "H126 0.75", "H126": "H125 0.75"}, "bader_charges_e": {"In3": 1.46, "N119": -1.28, "H125": 0.05, "H126": -0.07}, "gap_eV": {"r²SCAN+rVV10": 0.31, "HSE06-D3(BJ)": 0.73}, "dipole_e_Å": 1.62}, {"state": "the surface after the step", "is": "a minimum", "bonded_neighbours_Å": {"In3": "N17 2.06, N15 2.07, N13 2.07", "N119": "In7 2.20, In6 2.20, In10 2.21"}, "bader_charges_e": {"In3": 1.45, "N119": -1.26}, "gap_eV": {"r²SCAN+rVV10": 0.08, "HSE06-D3(BJ)": 0.66}, "band_edges_from_the_vacuum_eV": {"HSE06-D3(BJ)": {"highest_filled": -4.83, "lowest_empty": -4.17}}, "dipole_e_Å": 1.65}, {"state": "the leaving gas", "is": "a molecule of H₂", "lengths_Å": {"H125–H126": 0.74}, "stiff_vibrations_per_cm": [4433], "bonded_neighbours_Å": {"H125": "H126 0.74", "H126": "H125 0.74"}, "bader_charges_e": {"H125": 0.0, "H126": 0.0}, "homo_lumo_gap_eV": {"r²SCAN+rVV10": 10.91, "HSE06-D3(BJ)": 11.49}}]}, "structures": {"about": "Positions in Å of the reacting groups and the atoms that hold them, with the vacuum along +z. The slab is periodic in its plane, so two bonded atoms may be printed a cell apart. The minima and saddles are r²SCAN+rVV10's.", "the path's start": "In3 1.02 1.77 17.30; In6 4.00 3.68 17.30; In7 1.19 5.31 17.30; In10 4.00 6.94 17.30; N13 2.02 0.05 16.47; N15 -0.97 1.77 16.47; N17 2.01 3.49 16.48; N119 3.07 5.31 18.55; H125 3.07 5.31 19.57; H126 1.02 1.76 19.06", "the saddle": "In3 1.06 1.83 17.00; In6 4.00 3.68 17.30; In7 1.19 5.31 17.30; In10 3.96 6.86 17.43; N13 2.02 0.03 16.50; N15 -0.98 1.76 16.50; N17 2.04 3.53 16.35; N119 2.97 5.14 18.59; H125 2.28 3.95 19.20; H126 1.83 3.16 19.23", "the path's end": "In3 1.02 1.77 16.77; In6 4.01 3.73 17.40; In7 1.23 5.33 17.40; In10 3.98 6.89 17.40; N13 2.04 -0.01 16.46; N15 -1.03 1.76 16.46; N17 2.04 3.53 16.44; N119 3.05 5.28 18.62; H125 1.89 3.28 19.67; H126 1.53 2.64 19.83"}, "notes_on_the_results": {"doubts": ["The single point of the surface after the step has a force of 0.10 eV/Å, where the run that made its structure had 0.01."]}, "run_times": ["relaxations with the learned potential PET-MAD and D3(BJ) (126 atoms): 28 s on 8 vCPUs (Intel Xeon).", "search for the step's paths with the learned potential PET-MAD and D3(BJ) (126 atoms): 505 s on 16 vCPUs (Intel Xeon).", "r²SCAN+rVV10 relaxation in our DFT code, with the learned potential PET-MAD choosing the steps, 3 runs (124 to 126 atoms): 117 to 215 s each on 16 vCPUs (AMD EPYC, Intel Xeon).", "r²SCAN+rVV10 single point in our DFT code, with a search for lower electronic states, 7 runs (124 to 126 atoms): 190 to 1,587 s each on 16 vCPUs (AMD EPYC, Intel Xeon 6975P-C).", "r²SCAN+rVV10 search for saddles and their ends in our DFT code, with the learned potential PET-MAD choosing the steps (126 atoms): 2,389 s on 16 vCPUs (Intel Xeon).", "r²SCAN+rVV10 relaxation of a molecule in our DFT code, with the learned potential PET-MAD choosing the steps (2 atoms): 35 s on 8 vCPUs (Intel Xeon).", "r²SCAN+rVV10 single point of a molecule in our DFT code, with a search for lower electronic states (2 atoms): 15 s on 8 vCPUs (AMD EPYC).", "rev-vdW-DF2 single point of a molecule in our DFT code, with a search for lower electronic states (2 atoms): 10 s on 8 vCPUs (AMD EPYC).", "RPBE single point of a molecule in our DFT code, with a search for lower electronic states (2 atoms): 6 s on 8 vCPUs (AMD EPYC).", "HSE06-D3(BJ) single point of a molecule in our DFT code, with a search for lower electronic states (2 atoms): 10 s on 8 vCPUs (AMD EPYC).", "rev-vdW-DF2 single point in our DFT code, with a search for lower electronic states (126 atoms): 987 s on 16 vCPUs (Intel Xeon).", "RPBE single point in our DFT code, with a search for lower electronic states (126 atoms): 313 s on 16 vCPUs (Intel Xeon).", "HSE06-D3(BJ) single point in our DFT code, with a search for lower electronic states (126 atoms): 1,441 s on 16 vCPUs (Intel Xeon).", "rev-vdW-DF2 single points on 3 structures in our DFT code, with a search for lower electronic states (126 atoms): 1,923 s on 16 vCPUs (Intel Xeon).", "RPBE single points on 3 structures in our DFT code, with a search for lower electronic states (126 atoms): 1,027 s on 16 vCPUs (Intel Xeon).", "HSE06-D3(BJ) single points on 3 structures in our DFT code, with a search for lower electronic states (126 atoms): 124 s on one H100.", "r²SCAN+rVV10 force constants by finite differences in our DFT code, 4 runs (124 to 126 atoms): 1,539 to 1,782 s each on 16 vCPUs (Intel Xeon, Intel Xeon 6975P-C).", "r²SCAN+rVV10 force constants by finite differences in our DFT code (2 atoms): 93 s on 8 vCPUs (Intel Xeon)."]}